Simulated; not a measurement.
{"formula": "Zn2As2O7", "space_group": "C2/c", "property": "point defect", "of": {"defect": "Cl on O's site", "site": ["O", "8f", 0.0517, 0.3473, 0.4411]}, "method": {"name": "HSE06 supercell at one k-point, with the atoms held where r²SCAN left them after a search in PBEsol, and corrected for its size", "program": "VASP 6.6.1, with our DFT code for the band gap and the permittivities, and pydefect 0.10.1 for the correction"}, "notes": ["Only the nearest neighbours are listed, so longer bonds may be left out.", "The remaining notes are on the crystal's structure and ground state.", "The gap in r²SCAN is typically 20 to 30% too narrow, by our tests."], "caution": "Some of these results are doubtful; see the notes after them.", "structure": {"cell": {"a": 20.171, "b": 8.422, "c": 9.659, "beta": 100.04}, "sites": [["Zn", "8f", 0.0158, 0.1853, 0.0377], ["Zn", "8f", 0.164, 0.3152, 0.1651], ["Zn", "8f", 0.1845, 0.3136, 0.7078], ["As", "8f", 0.0684, 0.4832, 0.8679], ["As", "8f", 0.0984, 0.0017, 0.3135], ["As", "8f", 0.2408, 0.0186, 0.539], ["O", "4e", 0, 0.5942, 0.25], ["O", "8f", 0.0315, 0.0123, 0.8956], ["O", "8f", 0.0517, 0.3473, 0.4411], ["O", "8f", 0.0861, 0.3337, 0.984], ["O", "8f", 0.0925, 0.1597, 0.2056], ["O", "8f", 0.1159, 0.1611, 0.7331], ["O", "8f", 0.1306, 0.4986, 0.7728], ["O", "8f", 0.1603, 0.0617, 0.4535], ["O", "8f", 0.2071, 0.4916, 0.5785], ["O", "8f", 0.2372, 0.1544, 0.1243], ["O", "8f", 0.2443, 0.3263, 0.3517]], "relaxed_in": "r²SCAN", "starting_structure": "a measured one from the Crystallography Open Database"}, "values": {"host_band_gap_eV": 4.19, "stable_charges": [1, -1], "transition_levels": [{"charges": "+1/-1", "above_valence_band_eV": 2.87, "below_conduction_band_eV": 1.33}]}, "ground_state": {"method": "r²SCAN", "program": "our DFT code", "energy_above_hull_meV_per_atom": 0, "magnetic_order": "none"}, "notes_on_the_results": {"notes": ["Charges from +1 to −1 were calculated, in a supercell of 66 atoms whose images lie 8.4 Å apart. There, at one mean-value k-point, away from Γ, VASP relaxed 14 defect structures with PBEsol, and then, with r²SCAN, the best at each charge that the defect held. A relaxation stops, often at its first step in the second functional, once it is predicted to gain under 4 meV more in the first or 8 meV in the second, and that gain is counted. One that runs out of steps may have up to 50 meV left. The size correction (after Kumagai and Oba) uses a static permittivity of 8.3 to 11.3 by axis. Of three sites it is on the one that is lowest at a charge of +1, by 0.71 and 0.74 eV in PBEsol. Its other charges were started only there, and on another site its levels may differ. Of the eleven sites that O has, only three were calculated.", "VASP then ran HSE06 on three of the defect's structures and on the perfect cell, with the atoms held. Those are the states that were stable in r²SCAN or might become so, and the hybrid hasn't tested any other charge. The valence-band top is the perfect cell's highest level, moved by r²SCAN's step from its k-point to the true top, and the gap of 4.2 eV is HSE06's by our DFT code.", "As the Fermi level rises through the gap, the defect's charge goes from +1 to −1. (+1/−1) lies 2.87 eV above the valence-band top and 1.33 eV below the conduction-band bottom. It takes more than one electron at once (negative U), and there the charge 0 lies 0.26 eV higher.", "Counting from the valence-band top, the study from r²SCAN's energies, in the same gap, has (+1/−1) at 2.74 eV.", "At a charge of +1, it has 1 As at 2.19 Å and 1 Zn at 2.41 Å, where O had 1 As at 1.65 Å and 1 Zn at 1.96 Å, and lies 0.4 Å off the site. At a charge of −1, it has 2 Zn at 2.28 to 2.73 Å and 1 As at 2.57 Å, where O had 1 As at 1.65 Å and 1 Zn at 1.96 Å, and lies 0.5 Å off the site, and one O atom has moved 1.7 Å off its site.", "HSE06 often makes so wide a gap too narrow, by a few tenths of an eV or, in the widest, by over 2 eV, so levels may lie further from one edge or both than is given, and one just inside the true gap may be missed."], "on_the_method": {"known_error": "Twenty donors' levels were 0.13 eV from measured ones on average, but the eight deeper than 0.1 eV were 0.3 off and the worst 1.2."}}, "run_times": {"this_property": ["Our DFT code, r²SCAN single point (66 atoms, 15 k-points): 12 s on 16 vCPUs (AMD EPYC).", "Our DFT code, HSE06 single point with band energies (66 atoms, 9 k-points, bands at 1 k-point): 3.9 min on 32 vCPUs (AMD EPYC).", "Our DFT code, r²SCAN single point with band energies (66 atoms, 30 k-points, bands at 4 k-points): 25 s on 16 vCPUs (AMD EPYC).", "Our DFT code, r²SCAN DFPT Γ-point phonons, permittivity and Born charges with their ground state (66 atoms, 30 k-points, further k-points of its own for the field's response): 12 min on 16 vCPUs (AMD EPYC).", "pydefect, finite-size charge corrections, 15 runs: 2 to 3 s each on 4 vCPUs (AMD EPYC), summing to 34 s.", "Its runs, timed or not, include those on the perfect crystal, and the semilocal search for the defect's structures."]}}